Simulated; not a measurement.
{"formula": "PdAu2Sn2Sb2", "space_group": "C2/m", "property": "Mössbauer parameters", "of": {"nucleus": "119Sn"}, "method": {"name": "r²SCAN", "program": "dft", "known_error": "In our tests its isomer shifts missed 27 measured ones by 0.12 mm/s on average, and its splittings were typically a quarter off, and too large for tin(II)."}, "notes": ["The parameters are for atoms at rest. Velocities are for the γ ray of 23.87 keV. The splitting has the sign of eQVzz, for the excited level's tabulated quadrupole moment Q of −132 mb (Stone, IAEA, INDC(NDS)-0833, 2021).", "The isomer shift is against CaSnO₃ or SnO₂, from the density at the nucleus by a straight line that is fitted to the measured shifts of 27 sites. How well it ranks similar crystals hasn't been tested.", "Spin–orbit coupling is left out, which can move the gradients at and beside Au, Sn and Sb. In our tests it moved some heavy elements' by next to nothing, and Bi's in Bi₂Se₃ by over half."], "structure": {"cell": {"a": 12.838, "b": 4.293, "c": 7.039, "beta": 122.92}, "sites": [["Pd", "2a", 0, 0, 0], ["Au", "4i", 0.2676, 0, 0.281], ["Sn", "4i", 0.3711, 0, 0.0234], ["Sb", "4i", 0.1036, 0, 0.4541]], "relaxed_in": "r²SCAN", "starting_structure": "a calculated one from the Alexandria database"}, "values": {"sites": {"Sn": {"isomer_shift_mm_per_s": 2.38, "quadrupole_splitting_mm_per_s": -1.19, "Vzz_1e21_V_per_m2": 14.3, "asymmetry": 0.12, "Vzz_axis": "at 76° to its shortest bond (to Au)"}}}, "ground_state": {"method": "r²SCAN", "program": "dft", "energy_above_hull_meV_per_atom": 15, "magnetic_order": "none"}, "notes_on_the_results": {"notes": ["By Löwdin's projections, Sn's valence shell holds 1.66 s and 2.51 p electrons, of which the p orbital along the axis of Vzz holds 0.73 electrons, and the two across it 0.89 each on average. These counts move charge from anions to cations, so they compare only between sites with like neighbours, and to about 0.03 electron. In our tests an imbalance of under 0.2 electron followed the gradient poorly. In a few test crystals an s electron was worth about +3.6 mm/s of shift, and a p electron −0.4."]}, "run_times": {"this_property": ["r²SCAN single point with electric field gradients, 2 runs (7 atoms): 20 s (1,215 k-points) and 29 s (2,400 k-points) on 16 vCPUs (AMD EPYC).", "r²SCAN single point (7 atoms, 576 k-points): 18 s on 16 vCPUs (AMD EPYC).", "Together these used 18 vCPU-minutes."]}}